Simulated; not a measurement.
{"formula": "Ti4NbMn5", "space_group": "P4/mmm", "property": "Bader charges", "method": {"name": "r²SCAN, with Bader's analysis of the density", "program": "our DFT code", "known_error": "In our tests on over 100 crystals, our DFT code's and VASP's mean charges of an element differed by 0.01 e in the median, and by about 0.3 e at most, in perchlorates, where our DFT code's match a calculation with all the electrons."}, "notes": ["Sites are numbered by element in the order of the structure's list, and are given only where an element's atoms differ by 0.05 e or more.", "A Bader charge is not an oxidation state: in a salt it's usually smaller, and in an alloy it also counts how the atoms share the space.", "Our own script averages the atoms' charges, and gives any maximum of the density on a bond between two like atoms of a non-metal or metalloid to those atoms.", "Electrons between the atoms, as in an electride, count as an atom's unless the density has a maximum there.", "The remaining notes are on the crystal's structure and ground state.", "r²SCAN can give a metal moments that are too large, or that the real one lacks, and can choose the wrong order."], "caution": "The crystal's structure or ground state is in some doubt; see the notes after the results.", "values": {"mean_charges_e": {"Ti": 1.11, "Nb": 0.65, "Mn": -1.02}, "charges_of_unlike_sites_e": {"Mn1": -1.2, "Mn2": -0.97, "Mn3": -0.97}, "mean_basin_volumes_Å3": {"Ti": 10.6, "Nb": 14.3, "Mn": 16.6}}, "structure": {"cell": {"a": 3.028, "c": 15.204}, "sites": [["Ti", "2g", 0, 0, 0.1946], ["Ti", "2g", 0, 0, 0.4043], ["Nb", "1a", 0, 0, 0], ["Mn", "1d", 0.5, 0.5, 0.5], ["Mn", "2h", 0.5, 0.5, 0.1004], ["Mn", "2h", 0.5, 0.5, 0.3]], "relaxed_in": "r²SCAN", "starting_structure": "a calculated one from the Alexandria database"}, "ground_state": {"method": "r²SCAN", "program": "our DFT code", "energy_above_hull_meV_per_atom": 18, "magnetic_order": "ferrimagnetic", "kind_of_order_is_decided_in_this_method": false}, "notes_on_the_results": {"notes": ["The remaining notes are on the crystal's structure and ground state.", "The magnetic order is undecided, since the lowest states are too close to rank with confidence."]}, "run_times": {"this_property": ["Our DFT code, r²SCAN single point with Bader charges (10 atoms, 676 k-points, spin-polarised): 44 s on 16 vCPUs (AMD EPYC)."]}}